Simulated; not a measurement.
{"material": "amorphous Si₆₁Al₃₁Sc₈ oxide", "family": "silicate, aluminate and oxynitride glasses", "design": {"Al": 31, "Mg": 0, "Sr": 0, "La": 0, "Y": 0, "Sc": 8, "Ta": 0, "Ti": 0, "nitrogen": 0}, "nominal_atomic_percent": {"Si": 21.75, "Al": 11.05, "Sc": 2.85, "O": 64.35}, "method": "A learned potential (a NEP fitted to r²SCAN) cooled 16 melts of about 401 atoms from 3826 K at 7 K/ps in LAMMPS. Anions were kept from pairing in the melts, and any percentage of N in the name is of the anions. The densities and neighbours are the potential's, at 300 K, over the 16 that stayed amorphous. The mean coordination counts the anions around a cation, which lie within 2.4 Å of Al, 2.75 Å of Sc and 2.1 Å of Si. The neighbours are counted in the same way. The rest are means over small cells, which the potential quenched faster. r²SCAN in the DFT code relaxed the atoms without spin, in a cell whose volume the potential had set, and HSE06 was run on the result. A gap lies between a cell's highest filled and lowest empty levels at Γ, so tail and defect states count. The formation energy is from the elements' crystals and O₂ and N₂ molecules, with no correction. The quench is many orders of magnitude faster than any real melt's, and the glass has no hydrogen or pores, so a deposited film may be denser or lighter. This composition may crystallise or unmix when it is really melted.", "check_against_measurements": {"summary": "This method's density was compared with 56 measurements on bulk silicate, aluminate and oxynitride glasses, of which 23 were new after the potential's last refit. It was 4% low on average and 11% low at worst, in the only glass with Ta, and a change between two glasses was off by 3.7% (root mean square). Only one glass had Ti, and every one with nitrogen also had Mg, Sr, Sc, Y or La. The number density is the same quantity over the known mean mass, so it has the same errors. No deposited film was compared, and nor was any gap, formation energy or coordination number.", "properties": {"density": {"bar": "met", "least_change_taken_as_resolved": "8%"}, "number density": {"bar": "met", "least_change_taken_as_resolved": "8%"}}}, "density_g_per_cm3": {"mean": 2.46, "standard_error": 0.009}, "atoms_per_nm3": {"mean": 71.673, "standard_error": 0.249}, "mean_coordination": {"mean": 4.186, "standard_error": 0.01}, "formation_energy_ev_per_atom": {"mean": -3.01, "standard_error": 0.005}, "r2scan_gap_ev": {"mean": 3.965, "standard_error": 0.207}, "hse06_gap_ev": {"mean": 5.327, "standard_error": 0.167}, "each_glass_density_g_per_cm3": [2.422, 2.503, 2.483, 2.471, 2.49, 2.48, 2.494, 2.473, 2.42, 2.472, 2.388, 2.464, 2.424, 2.424, 2.452, 2.497], "neighbours": {"Al": {"O": {"number": 4.195, "distance_angstrom": 1.799}}, "Sc": {"O": {"number": 5.546, "distance_angstrom": 2.177}}, "Si": {"O": {"number": 4.003, "distance_angstrom": 1.628}}}, "small_cells": {"asked": 6, "relaxed": 6, "with_hse06": 6, "whose_relaxation_ended_early": 0, "with_crystalline_order": 0}, "run_times": ["a learned potential's quench at 7 K/ps in LAMMPS, 4 melts to a run, 4 runs (401 atoms): 3,998 to 4,111 s each on 4 vCPUs (AMD EPYC).", "a learned potential's quench of 6 small cells in LAMMPS (81 atoms): 232 s on 4 vCPUs (AMD EPYC).", "r²SCAN relaxation, 6 runs (79 to 84 atoms): 29 to 94 s each on 16 vCPUs (AMD EPYC, Intel Xeon).", "r²SCAN single point, 6 runs (79 to 84 atoms): 7 to 27 s each on 16 vCPUs (AMD EPYC, Intel Xeon).", "HSE06 single point, 6 runs (79 to 84 atoms): 23 to 114 s each on 16 vCPUs (AMD EPYC, Intel Xeon)."]}